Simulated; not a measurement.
{"property": "core-level binding energies and their shifts (XPS)", "surface": "Ir(111), with a quarter layer of O in fcc hollows (2×2)", "species": "MoOCl4 (tetrachlorooxomolybdenum), after a reaction on the surface. It is split into Cl3MoO (bonded to the surface's Ir and O) and Cl (bonded to the surface's Ir). Within the adsorbate 1 Mo–Cl bond opened. Within the slab 2 Ir–O bonds opened.", "structure_from": "r²SCAN+rVV10 in our DFT code relaxed it, after a search with a learned potential. That search was for the whole adsorbate and met this product on the way, so other products may lie lower, and the barrier to it wasn't calculated. In that functional it lies at -3.18 eV from the clean slab and the free adsorbate.", "series": ["Core levels of the products of the adsorption of compounds of Mo on Ir(111), with a quarter layer of O in fcc hollows (2×2), changing the ligands", "Core levels of the products of the adsorption of MoOCl4 on metals with adsorbed O, changing the metal, with its usual cover of O"], "slab": "The slab was cut from the bulk crystal, with 4 atomic layers. The lowest 2 are held at the bulk's places. Here its cell has 64 Ir, 5 O, Mo and 4 Cl in all, on 1.02 nm², which makes 0.98 of the added species per nm².", "definition": "A binding energy is the energy that takes one electron out of that atom's core shell, with the other electrons relaxed and the nuclei held, as in the main line of an X-ray photoelectron spectrum (XPS). It counts from the Fermi level. For a shift from a gas, the clean face's work function is added. A shift is this line less the other, so that a positive one is a higher binding energy. Its initial-state part is the change in the depth of the shell's Kohn–Sham level without a hole, and its final-state part is the rest, which is negative where the hole is better screened. Satellites, multiplets and vibrations are left out.", "method": "Plane-wave PAW DFT in VASP 6.6.1, in r²SCAN, RPBE and PBEsol, all on that one structure, with a cutoff of 450 eV, real-space projectors, Gaussian smearing of 0.15 eV, a shifted 3×3 mesh, and the Coulomb kernel cut off across the vacuum. The PAW files are Ir, O, Mo_sv and Cl_GW. Each energy is the difference of two self-consistent total energies, with and without the hole (ΔSCF). The hole is spherical and has no spin, and the rest of the core is frozen. The runs have no spin. The electron goes to the Fermi level. Our own classical correction, for a charge and its mirror image with the calculated dipole, takes out the repulsion of the hole's periodic images. Charges are Bader's, from critic2, and count the hole's own. They're only a rough guide to a shift, since a hole makes its atom's basin swell, and the border between two atoms of one element moves easily. So a species' gain of Bader electrons overstates what the hole draws from the slab, most of all where its atom is bonded to the surface. A bond here is a distance within about 0.4 Å of the sum of two covalent radii.", "scale": "The calculation gives only differences, so each functional is made to match one measured line of each element, which no shift depends on: Mo 3d5/2 at 227.9 eV from the Fermi level in molybdenum (as given by the X-Ray Data Booklet); Cl 2p3/2 at 207.39 eV in HCl gas (as given by Beach, 1985); O 1s at 539.9 eV in H2O gas (as given by Ozaki et al., 2016); Ir 4f7/2 at 60.8 eV from the Fermi level in iridium (as given by the X-Ray Data Booklet).", "known_errors": "Our lab check was on faces of metals, clean and with atoms or small molecules. r²SCAN missed 19 measured shifts of the substrate's own top atoms by 0.07 eV on average, or 20% of their mean size (RPBE by 0.06 eV and PBEsol by 0.06 eV), and by 0.1 at most, and had the right sign in 15 of the 15 of 0.2 eV or more. It missed 34 binding energies by 0.20 eV on average, or 0.05% (RPBE by 0.26 eV and PBEsol by 0.27 eV), and by 0.7 at most. In a change of those from one species or surface to another it missed by 0.29 eV, or 23% of the changes' mean size. That met our own marks. It had no case like this one, with such a species on this sort of substrate, so these values' errors may be larger. A transition metal's own line in a compound is less sure: r²SCAN missed 6 measured shifts of Ti, Cr, Fe and Co between gases by 0.45 eV on average, or 18% (HSE06 by 0.30 eV). The scale of Mo is set in a metallic crystal, and carries over to other materials less well. On such scales r²SCAN's binding energies of gases were off from measurements by -0.1 to +0.1 eV for Sn, -1.2 to -0.3 eV for Ti, -1.1 to -0.3 eV for Cr, +0.3 to +0.4 eV for Fe and +0.2 to +0.9 eV for Co (at most 0.3%), and no other element was tested. A distance between such a line and another element's has that error too, and shifts between like compounds should be surer. On the molecules by which we chose the PAW files, r²SCAN's shifts differed on average from those of all-electron PySCF, whose whole core relaxes, by 0.17 eV for Mo (3%; 4 molecules; 0.04 eV in the final-state part alone), 0.09 eV for Cl (3%; 7 molecules; 0.03 eV in the final-state part alone) and 0.03 eV for O (2%; 8 molecules; 0.05 eV in the final-state part alone). No all-electron calculation has tested the frozen core of Ir. In tests on Al, Cu or Ru, a line moved by 0.02 eV on average and 0.07 at most with the holes twice as far apart, at the same coverage (6 holes, in PBEsol); by 0.01 eV on average and 0.02 at most with a finer k-mesh (6 holes, in PBEsol); by 0.04 eV on average and 0.14 at most with a cutoff of 600 eV and exact projectors (6 holes, in r²SCAN). At the top of a tall species the holes' distance moved one by 0.11 eV. No thicker slab of a metal was tested. No shift of a surface species from a free molecule was checked against measurements, and such a one also has the error of the face's vacuum level. The lines are for this coverage, and include the field of the species in the other cells. In three PBEsol tests outside metals, a quarter of the coverage moved a line by 0.14 to 0.37 eV, or 14 to 27% of the species' change to the vacuum level. A line also depends on its structure: bonds 0.02 Å shorter moved one molecule's Hf 4f by 0.22 eV.", "substrate": {"about": "Its own lines are of a hole in a supercell of 64 atoms of the bulk crystal, at the slab's calculated lattice. The scales' crystals have lattices of their own, so even a pure metal's line can differ a little from the one that sets its scale.", "binding_energy_eV": {"Ir 4f7/2": {"r²SCAN": 60.81, "RPBE": 60.81, "PBEsol": 60.81}}, "clean_face's_work_function_eV": {"r²SCAN": 5.71, "RPBE": 5.47, "PBEsol": 5.73}, "work_function_with_the_species_in_r²SCAN_eV": 5.69}, "lines": [{"line": "Mo 3d5/2", "atom": "Mo1", "which_is": "Mo in Cl3MoO, bonded to O and 3 Cl, and to O of the surface", "atoms_like_it_with_itself": 1, "bond_lengths_ang": {"O": [1.76], "Cl": [2.27, 2.27, 2.55], "surface O": [1.76]}, "height_over_the_clean_face's_outermost_heavy_atom_ang": 1.8, "binding_energy_eV": {"r²SCAN": 229.95, "RPBE": 229.78, "PBEsol": 229.77}, "shifts": [{"from": "free MoOCl4's Mo bonded to O and 4 Cl", "eV": {"r²SCAN": -4.41, "RPBE": -4.31, "PBEsol": -4.03}, "initial-state_part_in_r²SCAN_eV": -0.78, "final-state_part_in_r²SCAN_eV": -3.63}], "in_r²SCAN": {"bader_charge_without_and_with_the_hole_e": [2.33, 1.87], "species'_gain_of_bader_electrons_with_the_hole": 1.21, "correction_for_the_hole's_images_already_included_eV": -0.01}}, {"line": "Cl 2p3/2", "atom": "Cl2", "which_is": "Cl, bonded to 3 Ir of the surface", "atoms_like_it_with_itself": 1, "bond_lengths_ang": {"surface Ir": [2.45, 2.5, 2.54]}, "height_over_the_clean_face's_outermost_heavy_atom_ang": 0.7, "binding_energy_eV": {"r²SCAN": 198.5, "RPBE": 198.61, "PBEsol": 198.67}, "shifts": [{"from": "free MoOCl4's Cl bonded to Mo", "eV": {"r²SCAN": -1.57, "RPBE": -1.61, "PBEsol": -1.41}, "initial-state_part_in_r²SCAN_eV": 1.28, "final-state_part_in_r²SCAN_eV": -2.85}], "in_r²SCAN": {"bader_charge_without_and_with_the_hole_e": [-0.33, 0.03], "species'_gain_of_bader_electrons_with_the_hole": 0.7, "correction_for_the_hole's_images_already_included_eV": 0.0}}, {"line": "O 1s", "atom": "O3", "which_is": "O in Cl3MoO, bonded to Mo, and to Ir of the surface", "atoms_like_it_with_itself": 1, "bond_lengths_ang": {"Mo": [1.76], "surface Ir": [2.06]}, "height_over_the_clean_face's_outermost_heavy_atom_ang": 0.8, "binding_energy_eV": {"r²SCAN": 530.32, "RPBE": 530.36, "PBEsol": 530.56}, "shifts": [{"from": "free MoOCl4's O bonded to Mo", "eV": {"r²SCAN": -3.09, "RPBE": -3.09, "PBEsol": -2.82}, "initial-state_part_in_r²SCAN_eV": -0.37, "final-state_part_in_r²SCAN_eV": -2.72}], "in_r²SCAN": {"bader_charge_without_and_with_the_hole_e": [-0.84, -0.63], "species'_gain_of_bader_electrons_with_the_hole": 0.89, "correction_for_the_hole's_images_already_included_eV": 0.0}}, {"line": "Cl 2p3/2", "atom": "Cl4", "which_is": "Cl in Cl3MoO, bonded to Mo, and to Ir of the surface", "atoms_like_it_with_itself": 1, "bond_lengths_ang": {"Mo": [2.55], "surface Ir": [2.39]}, "height_over_the_clean_face's_outermost_heavy_atom_ang": 1.2, "binding_energy_eV": {"r²SCAN": 198.06, "RPBE": 198.15, "PBEsol": 198.22}, "shifts": [{"from": "free MoOCl4's Cl bonded to Mo", "eV": {"r²SCAN": -2.02, "RPBE": -2.07, "PBEsol": -1.86}, "initial-state_part_in_r²SCAN_eV": 0.3, "final-state_part_in_r²SCAN_eV": -2.32}], "in_r²SCAN": {"bader_charge_without_and_with_the_hole_e": [-0.45, 0.03], "species'_gain_of_bader_electrons_with_the_hole": 0.71, "correction_for_the_hole's_images_already_included_eV": 0.0}}, {"line": "Cl 2p3/2", "atom": "Cl5", "which_is": "Cl in Cl3MoO, bonded to Mo", "atoms_like_it_with_itself": 2, "bond_lengths_ang": {"Mo": [2.27]}, "height_over_the_clean_face's_outermost_heavy_atom_ang": 2.5, "binding_energy_eV": {"r²SCAN": 197.8, "RPBE": 197.89, "PBEsol": 197.92}, "shifts": [{"from": "free MoOCl4's Cl bonded to Mo", "eV": {"r²SCAN": -2.28, "RPBE": -2.32, "PBEsol": -2.16}, "initial-state_part_in_r²SCAN_eV": -0.09, "final-state_part_in_r²SCAN_eV": -2.19}], "in_r²SCAN": {"bader_charge_without_and_with_the_hole_e": [-0.45, 0.06], "species'_gain_of_bader_electrons_with_the_hole": 0.79, "range_of_the_like_atoms'_initial-state_shifts_from_this_one_eV": [0.0, 0.13], "correction_for_the_hole's_images_already_included_eV": -0.02}}, {"line": "Ir 4f7/2", "atom": "Ir6", "which_is": "surface Ir bonded to 9 Ir, and to Cl of the species", "atoms_like_it_with_itself": 3, "bond_lengths_ang": {"Ir": "2.63 to 2.77", "species Cl": [2.45]}, "height_over_the_clean_face's_outermost_heavy_atom_ang": -1.3, "binding_energy_eV": {"r²SCAN": 60.55, "RPBE": 60.55, "PBEsol": 60.56}, "shifts": [{"from": "the substrate's own line", "eV": {"r²SCAN": -0.26, "RPBE": -0.26, "PBEsol": -0.25}, "initial-state_part_in_r²SCAN_eV": -0.25, "final-state_part_in_r²SCAN_eV": -0.01}], "in_r²SCAN": {"bader_charge_without_and_with_the_hole_e": [0.1, -0.07], "range_of_the_like_atoms'_initial-state_shifts_from_this_one_eV": [-0.24, 0.08], "correction_for_the_hole's_images_already_included_eV": 0.0}}, {"line": "O 1s", "atom": "O7", "which_is": "surface O bonded to Ir, and to Mo of the species", "atoms_like_it_with_itself": 1, "bond_lengths_ang": {"Ir": [2.08], "species Mo": [1.76]}, "height_over_the_clean_face's_outermost_heavy_atom_ang": 0.9, "binding_energy_eV": {"r²SCAN": 530.3, "RPBE": 530.34, "PBEsol": 530.53}, "in_r²SCAN": {"bader_charge_without_and_with_the_hole_e": [-0.85, -0.63], "correction_for_the_hole's_images_already_included_eV": 0.0}}, {"line": "Ir 4f7/2", "atom": "Ir8", "which_is": "surface Ir bonded to 9 Ir, and to O of the species", "atoms_like_it_with_itself": 1, "bond_lengths_ang": {"Ir": "2.68 to 2.76", "species O": [2.06]}, "height_over_the_clean_face's_outermost_heavy_atom_ang": -1.2, "binding_energy_eV": {"r²SCAN": 60.59, "RPBE": 60.6, "PBEsol": 60.61}, "shifts": [{"from": "the substrate's own line", "eV": {"r²SCAN": -0.21, "RPBE": -0.21, "PBEsol": -0.2}, "initial-state_part_in_r²SCAN_eV": -0.25, "final-state_part_in_r²SCAN_eV": 0.04}], "in_r²SCAN": {"bader_charge_without_and_with_the_hole_e": [0.18, 0.01], "correction_for_the_hole's_images_already_included_eV": 0.0}}, {"line": "Ir 4f7/2", "atom": "Ir9", "which_is": "surface Ir bonded to O and 9 Ir, and to Cl of the species", "atoms_like_it_with_itself": 1, "bond_lengths_ang": {"O": [2.05], "Ir": "2.64 to 2.87", "species Cl": [2.54]}, "height_over_the_clean_face's_outermost_heavy_atom_ang": -1.2, "binding_energy_eV": {"r²SCAN": 60.73, "RPBE": 60.73, "PBEsol": 60.74}, "shifts": [{"from": "the substrate's own line", "eV": {"r²SCAN": -0.08, "RPBE": -0.08, "PBEsol": -0.07}, "initial-state_part_in_r²SCAN_eV": -0.05, "final-state_part_in_r²SCAN_eV": -0.03}], "in_r²SCAN": {"bader_charge_without_and_with_the_hole_e": [0.29, 0.13], "correction_for_the_hole's_images_already_included_eV": 0.0}}], "agreement_of_the_functionals": {"shifts_whose_sign_they_agree_on": 7, "shifts_whose_sign_they_disagree_on": 0, "other_shifts_within_0.1_eV_of_zero_in_one_or_more": 1, "their_mean_span": "0.16 eV, or 9% of the shifts' mean size"}, "clean_face's_top_atoms'_binding_energies_in_r²SCAN_eV": ["O bonded to 3 Ir, 0.0 Å deep: 530.22", "Ir bonded to O and 9 Ir, 1.2 Å deep: 60.71", "Ir bonded to 9 Ir, 1.3 Å deep: 60.08", "Ir bonded to 12 Ir, 3.4 Å deep: 60.88"], "structure": {"about": "In Å, with z along the outward normal. The atoms with lines are numbered, and the rest of the species and the slab's nearest atoms follow.", "cell_ang": [[10.844, 0.0, 0.0], [-5.422, 9.391, 0.0], [0.0, 0.0, 22.0]], "atoms": ["Mo1 0.00 0.00 0.00", "Cl2 -4.61 0.38 -1.10", "O3 0.85 -1.22 -0.94", "Cl4 -2.02 -1.43 -0.61", "Cl5 1.73 1.26 0.76", "Ir6 -3.37 1.19 -3.04", "O7 -0.83 1.24 -0.92", "Ir8 0.70 -1.19 -2.99", "Ir9 -6.10 1.24 -2.97", "Cl -0.68 -0.52 2.10", "O -7.52 0.32 -1.81", "Ir -0.67 1.20 -2.99", "Ir -2.03 -1.24 -3.00", "Ir -4.72 -1.20 -3.03", "Ir -2.04 1.93 -5.18", "Ir -4.74 3.50 -3.01", "Ir -7.46 3.52 -3.04", "Ir -4.74 1.94 -5.20", "Ir -2.03 3.50 -3.06", "Ir -0.65 -0.41 -5.17", "Ir -3.37 -0.42 -5.20", "Ir -7.42 1.93 -5.21", "Ir 0.69 -2.74 -5.21", "Ir 2.04 -0.41 -5.22", "Ir 3.40 -1.29 -2.99", "Ir 2.10 -3.54 -2.98", "Ir 1.97 1.22 -2.99", "Ir -0.70 -3.56 -3.00", "Ir -6.09 -0.41 -5.24", "O 0.71 -4.30 -1.73", "Ir 0.70 3.49 -3.00", "Ir -3.36 -3.56 -3.01"]}, "run_times": ["the ground state of a slab in VASP, in PBEsol and then RPBE and then r²SCAN (74 atoms): 3,950 s on 16 vCPUs (Intel Xeon).", "a core hole of a slab in VASP, in PBEsol and then RPBE and then r²SCAN, 9 runs (74 atoms): 1,824 to 3,616 s each on 16 vCPUs (AMD EPYC, Intel Xeon)."]}